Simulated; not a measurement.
{"formula": "Ca4PdN2", "space_group": "Cmcm", "property": "Bader charges", "method": {"name": "r²SCAN, with Bader's analysis of the density", "program": "our DFT code", "known_error": "In our tests on over 100 crystals, our DFT code's and VASP's mean charges of an element differed by 0.01 e in the median, and by about 0.3 e at most, in perchlorates, where our DFT code's match a calculation with all the electrons."}, "notes": ["Sites are numbered by element in the order of the structure's list, and are given only where an element's atoms differ by 0.05 e or more.", "A Bader charge is not an oxidation state: in a salt it's usually smaller, and in an alloy it also counts how the atoms share the space.", "Our own script averages the atoms' charges, and gives any maximum of the density on a bond between two like atoms of a non-metal or metalloid to those atoms."], "values": {"mean_charges_e": {"Ca": 1.37, "Pd": -1.51, "N": -1.99}, "charges_of_unlike_sites_e": {"Ca1": 1.45, "Ca2": 1.35, "Ca3": 1.35}, "mean_basin_volumes_Å3": {"Ca": 14.1, "Pd": 36.2, "N": 22.0}}, "structure": {"cell": {"a": 3.675, "b": 12.082, "c": 12.311}, "sites": [["Ca", "4a", 0, 0, 0], ["Ca", "4c", 0, 0.4398, 0.25], ["Ca", "8f", 0, 0.2617, 0.5999], ["Pd", "4c", 0, 0.1223, 0.25], ["N", "8f", 0, 0.3637, 0.0697]], "relaxed_in": "r²SCAN", "starting_structure": "a calculated one from the Alexandria database"}, "ground_state": {"method": "r²SCAN", "program": "our DFT code", "energy_above_hull_meV_per_atom": 66, "magnetic_order": "none"}, "notes_on_the_results": {"notes": ["The remaining notes are on the crystal's structure and ground state.", "At its size, the gap in r²SCAN is typically 20 to 40% too narrow, by our tests, and can be under half the real one."]}, "run_times": {"this_property": ["Our DFT code, r²SCAN single point with Bader charges (14 atoms, 180 k-points): 21 s on 4 vCPUs (AMD EPYC)."]}}